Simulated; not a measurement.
{"formula": "K6Tl2Sb3", "space_group": "C2/c", "property": "refractive index and optical absorption", "method": {"name": "r²SCAN+rVV10 by independent particles, moved to HSE06's gap, without excitons, local fields, phonons or spin–orbit coupling", "program": "dft", "known_error": "In our tests on 54 crystals with direct gaps over 1.2 eV, it missed the refractive index measured below the gap by 3% on average, while Abbe numbers were about a quarter too high, and absorption near the edge was often only half the measured."}, "notes": ["If p, d or f levels of Tl and Sb form a band edge, spin–orbit coupling mixes them, which can brighten a weak or forbidden transition, though not one that parity forbids, and can shrink the spread between polarisations.", "Coordinates of k are in the reciprocal axes of the conventional cell."], "caution": "The crystal's structure or ground state is in some doubt; see the notes after the results.", "structure": {"cell": {"a": 9.911, "b": 16.998, "c": 19.651, "beta": 104.18}, "sites": [["K", "4e", 0, 0.0244, 0.25], ["K", "4e", 0, 0.7982, 0.25], ["K", "8f", 0.0328, 0.0944, 0.4452], ["K", "8f", 0.0558, 0.2726, 0.9462], ["K", "8f", 0.0891, 0.4252, 0.4466], ["K", "8f", 0.1675, 0.2445, 0.3217], ["K", "8f", 0.171, 0.4159, 0.8234], ["Tl", "8f", 0.1455, 0.4146, 0.2275], ["Tl", "8f", 0.2104, 0.0849, 0.9317], ["Sb", "8f", 0.1215, 0.0889, 0.6304], ["Sb", "8f", 0.1579, 0.2709, 0.1351], ["Sb", "8f", 0.1667, 0.4386, 0.6382]], "relaxed_in": "r²SCAN+rVV10", "starting_structure": "a measured one from the Crystallography Open Database"}, "values": {"refractive_index_at_long_wavelengths": 3.75, "electronic_permittivity": 14.0, "refractive_index_at_589_nm": 3.66, "refractive_index_at_589_nm_by_polarisation": {"perpendicular to the ab plane": 3.17, "along a": 3.37, "along b": 4.39}, "birefringence_at_long_wavelengths": 1.371, "birefringence_at_589_nm": 1.221, "abbe_number": null, "onset_of_direct_absorption_at_1_per_μm_eV": 0.59, "onset_above_band_gap_eV": 0.08, "onset_of_direct_absorption_at_10_per_μm_eV": 0.62, "direct_absorption_at_589_nm_per_μm": 29, "efficiency_of_an_ideal_solar_cell_0.5_μm_thick_by_direct_absorption_percent": 14.2}, "ground_state": {"method": "r²SCAN+rVV10", "program": "dft", "energy_above_hull_meV_per_atom": 0, "magnetic_order": "none"}, "notes_on_the_results": {"notes": ["Every transition is moved up by 0.14 eV, which makes the least direct gap 0.59 eV, as in HSE06. The band gap in HSE06 is 0.51 eV, and without phonons nothing is absorbed between the two.", "The transition across r²SCAN+rVV10's least direct gap, at a point near k = (0.25, 0, 0.03), is weak: its Kane energy 2|p|²/m is 0.58 eV, as a mean over polarisations. The first transition at that point whose mean Kane energy is 1 eV or more lies 1.40 eV higher. But absorption is strong just above that gap, so the transition across the least direct gap doesn't describe the edge.", "Some polarisation reaches 1 per μm at 0.59 eV, and at 0.73 eV all of them do, a spread of 0.14 eV. The first polarisation lies perpendicular to the bc plane and the last along b, 90° apart.", "Up to 8 eV, the mean ε₂, smoothed by 0.1 eV, has peaks of 14 at 0.7 eV and 12 at 2.5 eV.", "Light of 589 nm lies above the direct gap, so the index there is the real part of a complex one, which we haven't tested and which can change fast with the wavelength. The mean index doesn't rise from 656 nm to 486, where it is 3.73 and 3.14, so it has no Abbe number.", "Sunlight (AM1.5G) offers 66.6 mA/cm² above the band gap of 0.51 eV, of which a film 500 nm thick on a mirror, with no reflection at its front, absorbs 62.9 by direct transitions. With only the radiative loss of a perfect absorber with that gap, a film's efficiency would be 14.2%.", "The onsets share the error of HSE06's gap. In our tests on 27 semiconductors to which it gave under 1 eV, HSE06 missed the measured gap by 0.2 eV on average.", "The remaining notes are on the crystal's structure and ground state.", "The ground state's band edges weren't searched for again with spin–orbit coupling, so its gap with that may be too wide.", "In r²SCAN+rVV10, a gap as narrow as this crystal's is often half the real one, or less."]}, "run_times": {"this_property": ["HSE06 single point with band energies (44 atoms, 3 k-points, bands at 9 k-points): 4.0 min on 32 vCPUs (Intel Xeon).", "r²SCAN+rVV10 single point with independent-particle optics (44 atoms, 30 k-points, 520 bands, k·p interpolation between the k-points): 4.7 min on 16 vCPUs (Intel Xeon).", "r²SCAN+rVV10 single point with independent-particle optics (44 atoms, 30 k-points, 1 k-point for the optics, 59 empty bands): 3.0 min on 16 vCPUs (Intel Xeon).", "Together these used 4.2 vCPU-hours."]}}